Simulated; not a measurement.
{"material": "amorphous In₀.₈Si₀.₂O₁.₆ on GaN", "family": "amorphous insulators on GaN and silicon carbide", "design": {"channel": "GaN", "host": "In", "guest": "Si", "share": 0.2, "nitrogen": 0}, "what": "one periodic stack of amorphous In₀.₈Si₀.₂O₁.₆ and GaN(0001), with two interfaces", "formula": "Ga120In36H18N120O81Si9", "method": "Quenched from the melt with the learned potential PET-MAD, and partly relaxed in r²SCAN with the channel's inner planes held. The barriers use this stack's line-up, HSE06 edges for the channel, and dielectric-dependent PBE0 edges for the vibrating glass. The channel is two mirrored halves, whose backs are capped with hydrogen and face each other across a gap.", "check_against_measurements": {"summary": "Barriers for holes were compared with 18 photoemission values from three groups, mostly of simple oxides on GaN. A change of insulator within one group's values was 0.63 eV off, against 1.03 eV for predicting no change, but among the metal oxides alone it was hardly better than predicting no change. Barriers for electrons failed the same check (1.6 eV off, no better than no change), and oxynitrides, the interface's own dipole and the other properties are unchecked.", "properties": {"barrier for holes": {"bar": "missed, with an error in a change of 0.63 eV, where 0.5 was allowed and predicting no change gives 1.03", "least_change_taken_as_resolved": "0.65 eV"}}, "failed": {"barrier for electrons": "an error in a change of 1.63 eV, against a bar of 0.50 and 1.60 for predicting no change"}}, "known_limit": "Against 12 measured cases on GaN and SiC, ten of this method's conduction edges were within about 0.8 eV, as often high as low. MgO's was about 3 eV too low, and that of an oxide of Al and Ti 1.5 eV too high. So a change in the barrier for electrons between insulators was no better than predicting none.", "caveats": ["By our own rule, a cell is partly crystallised if its cations' strongest Bragg peak is over half a perfect crystal's. Glassy ones have 0.15 to 0.4 of it, and some lie between.", "The hybrid's gaps of these glasses can miss those of real films by about 2 eV either way. Silica's is 9.9 eV against a measured 8.9 (Afanas'ev and Stesmans, 2000), and MgO's barriers on GaN are 2.3 eV for holes and 0.1 for electrons, against a measured 1.2 and 2.8 (Supardan and colleagues, 2019)."], "quench_ps": 13.8, "partly_crystallised": false, "strongest_bragg_peak_of_the_cations": 0.245, "barriers_ev": {"electrons": -1.525, "holes": 1.869}, "r2scan_gap_at_one_k_point_ev": 1.109, "largest_force_left_ev_angstrom": 0.045, "structure_from_learned_potential": {"lattice_angstrom": [[9.567, 5.524, 0.0], [-9.567, 5.524, 0.0], [0.0, 0.0, 46.756]], "sites_fractional": [["Ga", 0.0033, 0.5046, 0.5991], ["Ga", 0.1654, 0.8345, 0.6024], ["Ga", 0.0012, 0.002, 0.602], ["Ga", 0.1688, 0.3351, 0.6001], ["Ga", 0.3348, 0.6657, 0.5986], ["Ga", 0.3355, 0.1677, 0.6016], ["Ga", 0.5025, 0.5026, 0.5998], ["Ga", 0.6734, 0.837, 0.6006], ["Ga", 0.502, 0.9973, 0.6001], ["Ga", 0.6696, 0.3346, 0.6007], ["Ga", 0.8343, 0.6696, 0.5995], ["Ga", 0.8343, 0.1669, 0.6012], ["N", 0.1698, 0.6725, 0.5861], ["N", 0.3334, 0.9997, 0.5878], ["N", 0.1691, 0.167, 0.5874], ["N", 0.3345, 0.4989, 0.5856], ["N", 0.5041, 0.8332, 0.5861], ["N", 0.5017, 0.333, 0.5866], ["N", 0.6681, 0.6692, 0.5859], ["N", 0.8377, 0.0035, 0.5864], ["N", 0.6682, 0.1673, 0.5868], ["N", 0.834, 0.5016, 0.5864], ["N", 0.0023, 0.8363, 0.5869], ["N", 0.0012, 0.3346, 0.5865], ["Ga", 0.1671, 0.6681, 0.5447], ["Ga", 0.3329, 0.9998, 0.5455], ["Ga", 0.1669, 0.1663, 0.5454], ["Ga", 0.3334, 0.4995, 0.5444], ["Ga", 0.501, 0.8335, 0.5447], ["Ga", 0.5, 0.3329, 0.5451], ["Ga", 0.6666, 0.6672, 0.5446], ["Ga", 0.8342, 0.0006, 0.545], ["Ga", 0.6672, 0.1669, 0.5451], ["Ga", 0.833, 0.5, 0.5448], ["Ga", 0.0009, 0.8342, 0.5452], ["Ga", 0.0, 0.3331, 0.545], ["N", 0.0, 0.5, 0.5308], ["N", 0.1667, 0.8333, 0.5308], ["N", 0.0, 0.0, 0.5308], ["N", 0.1667, 0.3333, 0.5308], ["N", 0.3333, 0.6667, 0.5308], ["N", 0.3333, 0.1667, 0.5308], ["N", 0.5, 0.5, 0.5308], ["N", 0.6667, 0.8333, 0.5308], ["N", 0.5, 0.0, 0.5308], ["N", 0.6667, 0.3333, 0.5308], ["N", 0.8333, 0.6667, 0.5308], ["N", 0.8333, 0.1667, 0.5308], ["Ga", 0.0, 0.5, 0.489], ["Ga", 0.1667, 0.8333, 0.489], ["Ga", 0.0, 0.0, 0.489], ["Ga", 0.1667, 0.3333, 0.489], ["Ga", 0.3333, 0.6667, 0.489], ["Ga", 0.3333, 0.1667, 0.489], ["Ga", 0.5, 0.5, 0.489], ["Ga", 0.6667, 0.8333, 0.489], ["Ga", 0.5, 0.0, 0.489], ["Ga", 0.6667, 0.3333, 0.489], ["Ga", 0.8333, 0.6667, 0.489], ["Ga", 0.8333, 0.1667, 0.489], ["N", 0.1667, 0.6667, 0.4753], ["N", 0.3333, 1.0, 0.4753], ["N", 0.1667, 0.1667, 0.4753], ["N", 0.3333, 0.5, 0.4753], ["N", 0.5, 0.8333, 0.4753], ["N", 0.5, 0.3333, 0.4753], ["N", 0.6667, 0.6667, 0.4753], ["N", 0.8333, 1.0, 0.4753], ["N", 0.6667, 0.1667, 0.4753], ["N", 0.8333, 0.5, 0.4753], ["N", 0.0, 0.8333, 0.4753], ["N", 1.0, 0.3333, 0.4753], ["Ga", 0.1667, 0.6667, 0.4334], ["Ga", 0.3333, 1.0, 0.4334], ["Ga", 0.1667, 0.1667, 0.4334], ["Ga", 0.3333, 0.5, 0.4334], ["Ga", 0.5, 0.8333, 0.4334], ["Ga", 0.5, 0.3333, 0.4334], ["Ga", 0.6667, 0.6667, 0.4334], ["Ga", 0.8333, 1.0, 0.4334], ["Ga", 0.6667, 0.1667, 0.4334], ["Ga", 0.8333, 0.5, 0.4334], ["Ga", 0.0, 0.8333, 0.4334], ["Ga", 1.0, 0.3333, 0.4334], ["N", 0.0, 0.5, 0.4198], ["N", 0.1667, 0.8333, 0.4198], ["N", 0.0, 0.0, 0.4198], ["N", 0.1667, 0.3333, 0.4198], ["N", 0.3333, 0.6667, 0.4198], ["N", 0.3333, 0.1667, 0.4198], ["N", 0.5, 0.5, 0.4198], ["N", 0.6667, 0.8333, 0.4198], ["N", 0.5, 0.0, 0.4198], ["N", 0.6667, 0.3333, 0.4198], ["N", 0.8333, 0.6667, 0.4198], ["N", 0.8333, 0.1667, 0.4198], ["Ga", 0.0, 0.5, 0.3779], ["Ga", 0.1667, 0.8333, 0.3779], ["Ga", 0.0, 0.0, 0.3779], ["Ga", 0.1667, 0.3333, 0.3779], ["Ga", 0.3333, 0.6667, 0.3779], ["Ga", 0.3333, 0.1667, 0.3779], ["Ga", 0.5, 0.5, 0.3779], ["Ga", 0.6667, 0.8333, 0.3779], ["Ga", 0.5, 0.0, 0.3779], ["Ga", 0.6667, 0.3333, 0.3779], ["Ga", 0.8333, 0.6667, 0.3779], ["Ga", 0.8333, 0.1667, 0.3779], ["N", 0.1667, 0.6667, 0.3642], ["N", 0.3333, 1.0, 0.3642], ["N", 0.1667, 0.1667, 0.3642], ["N", 0.3333, 0.5, 0.3642], ["N", 0.5, 0.8333, 0.3642], ["N", 0.5, 0.3333, 0.3642], ["N", 0.6667, 0.6667, 0.3642], ["N", 0.8333, 1.0, 0.3642], ["N", 0.6667, 0.1667, 0.3642], ["N", 0.8333, 0.5, 0.3642], ["N", 0.0, 0.8333, 0.3642], ["N", 1.0, 0.3333, 0.3642], ["H", 0.3333, 1.0, 0.3424], ["H", 0.1667, 0.1667, 0.3424], ["H", 0.3333, 0.5, 0.3424], ["H", 0.5, 0.8333, 0.3424], ["H", 0.6667, 0.6667, 0.3424], ["H", 0.6667, 0.1667, 0.3424], ["H", 0.8333, 0.5, 0.3424], ["H", 0.0, 0.8333, 0.3424], ["H", 1.0, 0.3333, 0.3424], ["Ga", 0.9964, 0.4942, 0.9978], ["Ga", 0.1666, 0.8297, 0.9983], ["Ga", 0.0032, 0.0018, 0.9992], ["Ga", 0.1608, 0.3291, 0.0009], ["Ga", 0.3325, 0.6633, 0.9995], ["Ga", 0.3321, 0.162, 0.0007], ["Ga", 0.5019, 0.5017, 0.9998], ["Ga", 0.6682, 0.8319, 0.0008], ["Ga", 0.5023, 0.0018, 0.0014], ["Ga", 0.6648, 0.3321, 0.0008], ["Ga", 0.834, 0.6631, 0.0002], ["Ga", 0.8266, 0.1619, 0.9991], ["N", 0.1629, 0.661, 0.0127], ["N", 0.3328, 0.9958, 0.0136], ["N", 0.1676, 0.1657, 0.0144], ["N", 0.3307, 0.4971, 0.0138], ["N", 0.5003, 0.8328, 0.0134], ["N", 0.4988, 0.3313, 0.0139], ["N", 0.6687, 0.6663, 0.0142], ["N", 0.8336, 0.0004, 0.0136], ["N", 0.6655, 0.1666, 0.0147], ["N", 0.8332, 0.4969, 0.0135], ["N", 0.0016, 0.832, 0.0132], ["N", 0.9937, 0.3288, 0.0132], ["Ga", 0.1658, 0.6657, 0.0545], ["Ga", 0.3328, 0.9991, 0.0553], ["Ga", 0.1666, 0.1664, 0.0555], ["Ga", 0.3331, 0.4997, 0.0552], ["Ga", 0.5, 0.833, 0.0553], ["Ga", 0.4998, 0.3332, 0.0553], ["Ga", 0.6671, 0.6665, 0.0555], ["Ga", 0.8339, 0.0006, 0.0551], ["Ga", 0.6671, 0.1669, 0.0558], ["Ga", 0.834, 0.4998, 0.0552], ["Ga", 0.0007, 0.8335, 0.0548], ["Ga", 0.9989, 0.333, 0.055], ["N", 0.0, 0.5, 0.0692], ["N", 0.1667, 0.8333, 0.0692], ["N", 0.0, 0.0, 0.0692], ["N", 0.1667, 0.3333, 0.0692], ["N", 0.3333, 0.6667, 0.0692], ["N", 0.3333, 0.1667, 0.0692], ["N", 0.5, 0.5, 0.0692], ["N", 0.6667, 0.8333, 0.0692], ["N", 0.5, 0.0, 0.0692], ["N", 0.6667, 0.3333, 0.0692], ["N", 0.8333, 0.6667, 0.0692], ["N", 0.8333, 0.1667, 0.0692], ["Ga", 0.0, 0.5, 0.1111], ["Ga", 0.1667, 0.8333, 0.1111], ["Ga", 0.0, 0.0, 0.1111], ["Ga", 0.1667, 0.3333, 0.1111], ["Ga", 0.3333, 0.6667, 0.1111], ["Ga", 0.3333, 0.1667, 0.1111], ["Ga", 0.5, 0.5, 0.1111], ["Ga", 0.6667, 0.8333, 0.1111], ["Ga", 0.5, 0.0, 0.1111], ["Ga", 0.6667, 0.3333, 0.1111], ["Ga", 0.8333, 0.6667, 0.1111], ["Ga", 0.8333, 0.1667, 0.1111], ["N", 0.1667, 0.6667, 0.1248], ["N", 0.3333, 1.0, 0.1248], ["N", 0.1667, 0.1667, 0.1248], ["N", 0.3333, 0.5, 0.1248], ["N", 0.5, 0.8333, 0.1248], ["N", 0.5, 0.3333, 0.1248], ["N", 0.6667, 0.6667, 0.1248], ["N", 0.8333, 1.0, 0.1248], ["N", 0.6667, 0.1667, 0.1248], ["N", 0.8333, 0.5, 0.1248], ["N", 0.0, 0.8333, 0.1248], ["N", 1.0, 0.3333, 0.1248], ["Ga", 0.1667, 0.6667, 0.1666], ["Ga", 0.3333, 1.0, 0.1666], ["Ga", 0.1667, 0.1667, 0.1666], ["Ga", 0.3333, 0.5, 0.1666], ["Ga", 0.5, 0.8333, 0.1666], ["Ga", 0.5, 0.3333, 0.1666], ["Ga", 0.6667, 0.6667, 0.1666], ["Ga", 0.8333, 1.0, 0.1666], ["Ga", 0.6667, 0.1667, 0.1666], ["Ga", 0.8333, 0.5, 0.1666], ["Ga", 0.0, 0.8333, 0.1666], ["Ga", 1.0, 0.3333, 0.1666], ["N", 0.0, 0.5, 0.1803], ["N", 0.1667, 0.8333, 0.1803], ["N", 0.0, 0.0, 0.1803], ["N", 0.1667, 0.3333, 0.1803], ["N", 0.3333, 0.6667, 0.1803], ["N", 0.3333, 0.1667, 0.1803], ["N", 0.5, 0.5, 0.1803], ["N", 0.6667, 0.8333, 0.1803], ["N", 0.5, 0.0, 0.1803], ["N", 0.6667, 0.3333, 0.1803], ["N", 0.8333, 0.6667, 0.1803], ["N", 0.8333, 0.1667, 0.1803], ["Ga", 0.0, 0.5, 0.2222], ["Ga", 0.1667, 0.8333, 0.2222], ["Ga", 0.0, 0.0, 0.2222], ["Ga", 0.1667, 0.3333, 0.2222], ["Ga", 0.3333, 0.6667, 0.2222], ["Ga", 0.3333, 0.1667, 0.2222], ["Ga", 0.5, 0.5, 0.2222], ["Ga", 0.6667, 0.8333, 0.2222], ["Ga", 0.5, 0.0, 0.2222], ["Ga", 0.6667, 0.3333, 0.2222], ["Ga", 0.8333, 0.6667, 0.2222], ["Ga", 0.8333, 0.1667, 0.2222], ["N", 0.1667, 0.6667, 0.2359], ["N", 0.3333, 1.0, 0.2359], ["N", 0.1667, 0.1667, 0.2359], ["N", 0.3333, 0.5, 0.2359], ["N", 0.5, 0.8333, 0.2359], ["N", 0.5, 0.3333, 0.2359], ["N", 0.6667, 0.6667, 0.2359], ["N", 0.8333, 1.0, 0.2359], ["N", 0.6667, 0.1667, 0.2359], ["N", 0.8333, 0.5, 0.2359], ["N", 0.0, 0.8333, 0.2359], ["N", 1.0, 0.3333, 0.2359], ["H", 0.3333, 1.0, 0.2577], ["H", 0.1667, 0.1667, 0.2577], ["H", 0.3333, 0.5, 0.2577], ["H", 0.5, 0.8333, 0.2577], ["H", 0.6667, 0.6667, 0.2577], ["H", 0.6667, 0.1667, 0.2577], ["H", 0.8333, 0.5, 0.2577], ["H", 0.0, 0.8333, 0.2577], ["H", 1.0, 0.3333, 0.2577], ["In", 0.8473, 0.0131, 0.6673], ["O", 0.651, 0.4704, 0.9042], ["In", 0.3332, 0.3339, 0.9469], ["O", 0.3461, 0.6654, 0.7442], ["In", 0.1931, 0.6824, 0.6624], ["O", 0.9935, 0.9595, 0.8554], ["O", 0.3541, 0.4681, 0.8147], ["In", 0.9065, 0.949, 0.7423], ["O", 0.7771, 0.057, 0.8374], ["O", 0.5116, 0.532, 0.7605], ["O", 0.954, 0.2135, 0.6945], ["O", 0.5179, 0.153, 0.9188], ["Si", 0.6559, 0.1848, 0.9425], ["In", 0.3134, 0.9961, 0.9328], ["Si", 0.634, 0.6835, 0.7737], ["In", 0.9075, 0.1478, 0.7976], ["In", 0.7676, 0.1729, 0.7179], ["O", 0.1789, 0.3743, 0.8634], ["In", 0.3152, 0.5514, 0.781], ["O", 0.1887, 0.8274, 0.9593], ["O", 0.881, 0.6071, 0.6914], ["O", 0.5684, 0.4388, 0.848], ["Si", 0.9531, 0.5373, 0.7105], ["O", 0.1188, 0.4068, 0.7606], ["O", 0.6716, 0.8316, 0.961], ["O", 0.7789, 0.2712, 0.9159], ["O", 0.6717, 0.3337, 0.6407], ["Si", 0.0619, 0.4005, 0.8461], ["O", 0.1452, 0.3123, 0.9616], ["O", 0.2726, 0.367, 0.7026], ["O", 0.8343, 0.6554, 0.9608], ["O", 0.171, 0.9715, 0.9003], ["In", 0.7435, 0.5066, 0.8201], ["O", 0.8437, 0.6744, 0.8493], ["In", 0.0047, 0.7864, 0.8816], ["O", 0.5092, 0.5009, 0.6387], ["O", 0.6819, 0.9792, 0.6982], ["O", 0.1235, 0.1185, 0.7518], ["In", 0.1464, 0.1299, 0.8804], ["O", 0.7485, 0.666, 0.7931], ["In", 0.6858, 0.5105, 0.6621], ["O", 0.0497, 0.332, 0.8153], ["O", 0.2943, 0.1191, 0.7961], ["In", 0.8473, 0.8339, 0.9432], ["O", 0.0278, 0.6264, 0.7399], ["O", 0.1647, 0.4663, 0.9138], ["O", 0.6173, 0.1943, 0.7529], ["O", 0.0016, 0.0051, 0.9607], ["O", 0.9696, 0.1323, 0.8995], ["O", 0.7956, 0.1645, 0.9595], ["In", 0.4751, 0.5065, 0.7168], ["In", 0.5893, 0.897, 0.8196], ["O", 0.5024, 0.9882, 0.6394], ["In", 0.518, 0.8147, 0.7222], ["O", 0.3259, 0.1539, 0.9611], ["O", 0.8509, 0.3866, 0.7266], ["O", 0.6287, 0.7824, 0.8557], ["In", 0.517, 0.8468, 0.9406], ["In", 0.3979, 0.3173, 0.8175], ["O", 0.9198, 0.3471, 0.8633], ["O", 0.435, 0.9429, 0.7414], ["O", 0.5655, 0.1605, 0.857], ["O", 0.9893, 0.4816, 0.9575], ["In", 0.5085, 0.8107, 0.6606], ["In", 0.1666, 0.6482, 0.9349], ["Si", 0.48, 0.101, 0.7326], ["O", 0.538, 0.0537, 0.8016], ["O", 0.6882, 0.8574, 0.6398], ["In", 0.4569, 0.793, 0.8781], ["O", 0.3038, 0.3228, 0.9026], ["In", 0.5091, 0.1547, 0.6597], ["O", 0.0209, 0.5172, 0.6379], ["In", 0.3722, 0.0222, 0.8328], ["In", 0.1001, 0.2737, 0.7283], ["O", 0.8461, 0.1725, 0.6406], ["In", 0.8173, 0.4988, 0.9321], ["In", 0.3408, 0.3444, 0.6616], ["O", 0.3593, 0.1365, 0.7399], ["O", 0.0003, 0.6375, 0.9086], ["Si", 0.634, 0.2073, 0.7877], ["O", 0.0695, 0.5191, 0.6924], ["O", 0.3455, 0.1732, 0.642], ["O", 0.132, 0.5733, 0.8437], ["O", 0.9338, 0.9239, 0.6985], ["O", 0.4055, 0.8541, 0.8413], ["O", 0.3493, 0.8191, 0.9125], ["O", 0.6432, 0.9594, 0.8996], ["In", 0.5193, 0.2827, 0.8831], ["O", 0.7006, 0.7883, 0.7464], ["O", 0.5408, 0.6829, 0.6931], ["In", 0.8136, 0.9511, 0.8758], ["O", 0.5263, 0.3889, 0.6898], ["O", 0.8161, 0.7865, 0.9005], ["O", 0.151, 0.8994, 0.7632], ["O", 0.8272, 0.6758, 0.6387], ["O", 0.337, 0.661, 0.6375], ["O", 0.1714, 0.3348, 0.6398], ["In", 0.01, 0.3511, 0.6595], ["In", 0.2345, 0.773, 0.7503], ["O", 0.2128, 0.6792, 0.7923], ["O", 0.5316, 0.0293, 0.9605], ["Si", 0.2304, 0.0675, 0.7634], ["O", 0.3435, 0.6781, 0.9605], ["O", 0.5025, 0.5007, 0.9614], ["O", 0.5562, 0.1464, 0.7018], ["O", 0.801, 0.2712, 0.7918], ["O", 0.9092, 0.962, 0.7902], ["O", 0.4198, 0.5895, 0.8891], ["O", 0.3278, 0.1721, 0.8543], ["In", 0.7402, 0.1715, 0.8741], ["O", 0.6742, 0.322, 0.9609], ["In", 0.9617, 0.449, 0.7691], ["In", 0.9801, 0.2791, 0.9329], ["In", 0.9803, 0.8231, 0.6655], ["O", 0.1265, 0.8131, 0.8303], ["O", 0.5948, 0.3227, 0.7994], ["Si", 0.1114, 0.6641, 0.8188], ["Si", 0.2687, 0.448, 0.8922], ["In", 0.9434, 0.837, 0.8169], ["O", 0.546, 0.7424, 0.7915], ["In", 0.6406, 0.6147, 0.8757], ["O", 0.9958, 0.9938, 0.6414], ["O", 0.1476, 0.8257, 0.643], ["O", 0.359, 0.805, 0.6898], ["O", 0.8808, 0.1296, 0.7503], ["O", 0.9505, 0.5674, 0.8047]]}, "structure_after_r2scan": {"lattice_angstrom": [[9.567, 5.524, 0.0], [-9.567, 5.524, 0.0], [0.0, 0.0, 46.756]], "sites_fractional": [["Ga", 0.0043, 0.5047, 0.5989], ["Ga", 0.1668, 0.8348, 0.602], ["Ga", 0.0023, 0.0019, 0.6016], ["Ga", 0.1701, 0.3349, 0.5999], ["Ga", 0.3357, 0.6656, 0.5984], ["Ga", 0.3367, 0.1682, 0.6013], ["Ga", 0.5041, 0.5029, 0.5995], ["Ga", 0.6743, 0.8373, 0.6003], ["Ga", 0.5027, 0.9972, 0.5998], ["Ga", 0.6706, 0.3346, 0.6003], ["Ga", 0.8357, 0.6702, 0.5992], ["Ga", 0.8355, 0.167, 0.6009], ["N", 0.1709, 0.6726, 0.5861], ["N", 0.3346, 0.0002, 0.5877], ["N", 0.17, 0.167, 0.5873], ["N", 0.3358, 0.4991, 0.5857], ["N", 0.505, 0.8332, 0.5861], ["N", 0.5029, 0.3333, 0.5865], ["N", 0.6696, 0.6697, 0.5859], ["N", 0.8387, 0.0036, 0.5863], ["N", 0.6691, 0.1671, 0.5868], ["N", 0.8352, 0.502, 0.5864], ["N", 0.0036, 0.8366, 0.5868], ["N", 0.0026, 0.3349, 0.5866], ["Ga", 0.1673, 0.6682, 0.5446], ["Ga", 0.333, 0.9999, 0.5453], ["Ga", 0.1671, 0.1664, 0.5452], ["Ga", 0.3336, 0.4995, 0.5443], ["Ga", 0.5012, 0.8335, 0.5446], ["Ga", 0.5002, 0.333, 0.5449], ["Ga", 0.6668, 0.6673, 0.5445], ["Ga", 0.8343, 0.0006, 0.5449], ["Ga", 0.6673, 0.1669, 0.5449], ["Ga", 0.8332, 0.5001, 0.5446], ["Ga", 0.0009, 0.8342, 0.545], ["Ga", 0.0002, 0.3331, 0.5448], ["N", 0.0, 0.5, 0.5308], ["N", 0.1667, 0.8333, 0.5308], ["N", 0.0, 0.0, 0.5308], ["N", 0.1667, 0.3333, 0.5308], ["N", 0.3333, 0.6667, 0.5308], ["N", 0.3333, 0.1667, 0.5308], ["N", 0.5, 0.5, 0.5308], ["N", 0.6667, 0.8333, 0.5308], ["N", 0.5, 0.0, 0.5308], ["N", 0.6667, 0.3333, 0.5308], ["N", 0.8333, 0.6667, 0.5308], ["N", 0.8333, 0.1667, 0.5308], ["Ga", 0.0, 0.5, 0.489], ["Ga", 0.1667, 0.8333, 0.489], ["Ga", 0.0, 0.0, 0.489], ["Ga", 0.1667, 0.3333, 0.489], ["Ga", 0.3333, 0.6667, 0.489], ["Ga", 0.3333, 0.1667, 0.489], ["Ga", 0.5, 0.5, 0.489], ["Ga", 0.6667, 0.8333, 0.489], ["Ga", 0.5, 0.0, 0.489], ["Ga", 0.6667, 0.3333, 0.489], ["Ga", 0.8333, 0.6667, 0.489], ["Ga", 0.8333, 0.1667, 0.489], ["N", 0.1667, 0.6667, 0.4753], ["N", 0.3333, 1.0, 0.4753], ["N", 0.1667, 0.1667, 0.4753], ["N", 0.3333, 0.5, 0.4753], ["N", 0.5, 0.8333, 0.4753], ["N", 0.5, 0.3333, 0.4753], ["N", 0.6667, 0.6667, 0.4753], ["N", 0.8333, 1.0, 0.4753], ["N", 0.6667, 0.1667, 0.4753], ["N", 0.8333, 0.5, 0.4753], ["N", 0.0, 0.8333, 0.4753], ["N", 1.0, 0.3333, 0.4753], ["Ga", 0.1667, 0.6667, 0.4334], ["Ga", 0.3333, 1.0, 0.4334], ["Ga", 0.1667, 0.1667, 0.4334], ["Ga", 0.3333, 0.5, 0.4334], ["Ga", 0.5, 0.8333, 0.4334], ["Ga", 0.5, 0.3333, 0.4334], ["Ga", 0.6667, 0.6667, 0.4334], ["Ga", 0.8333, 1.0, 0.4334], ["Ga", 0.6667, 0.1667, 0.4334], ["Ga", 0.8333, 0.5, 0.4334], ["Ga", 0.0, 0.8333, 0.4334], ["Ga", 1.0, 0.3333, 0.4334], ["N", 0.0, 0.5, 0.4198], ["N", 0.1667, 0.8333, 0.4198], ["N", 0.0, 0.0, 0.4198], ["N", 0.1667, 0.3333, 0.4198], ["N", 0.3333, 0.6667, 0.4198], ["N", 0.3333, 0.1667, 0.4198], ["N", 0.5, 0.5, 0.4198], ["N", 0.6667, 0.8333, 0.4198], ["N", 0.5, 0.0, 0.4198], ["N", 0.6667, 0.3333, 0.4198], ["N", 0.8333, 0.6667, 0.4198], ["N", 0.8333, 0.1667, 0.4198], ["Ga", 0.0, 0.5, 0.3779], ["Ga", 0.1667, 0.8333, 0.3779], ["Ga", 0.0, 0.0, 0.3779], ["Ga", 0.1667, 0.3333, 0.3779], ["Ga", 0.3333, 0.6667, 0.3779], ["Ga", 0.3333, 0.1667, 0.3779], ["Ga", 0.5, 0.5, 0.3779], ["Ga", 0.6667, 0.8333, 0.3779], ["Ga", 0.5, 0.0, 0.3779], ["Ga", 0.6667, 0.3333, 0.3779], ["Ga", 0.8333, 0.6667, 0.3779], ["Ga", 0.8333, 0.1667, 0.3779], ["N", 0.1667, 0.6667, 0.3642], ["N", 0.3333, 1.0, 0.3642], ["N", 0.1667, 0.1667, 0.3642], ["N", 0.3333, 0.5, 0.3642], ["N", 0.5, 0.8333, 0.3642], ["N", 0.5, 0.3333, 0.3642], ["N", 0.6667, 0.6667, 0.3642], ["N", 0.8333, 1.0, 0.3642], ["N", 0.6667, 0.1667, 0.3642], ["N", 0.8333, 0.5, 0.3642], ["N", 0.0, 0.8333, 0.3642], ["N", 1.0, 0.3333, 0.3642], ["H", 0.3333, 1.0, 0.3424], ["H", 0.1667, 0.1667, 0.3424], ["H", 0.3333, 0.5, 0.3424], ["H", 0.5, 0.8333, 0.3424], ["H", 0.6667, 0.6667, 0.3424], ["H", 0.6667, 0.1667, 0.3424], ["H", 0.8333, 0.5, 0.3424], ["H", 0.0, 0.8333, 0.3424], ["H", 1.0, 0.3333, 0.3424], ["Ga", 0.9942, 0.4947, 0.9981], ["Ga", 0.1646, 0.8305, 0.9985], ["Ga", 0.0007, 0.0021, 0.999], ["Ga", 0.1585, 0.3295, 0.001], ["Ga", 0.3301, 0.6635, 0.9996], ["Ga", 0.33, 0.1629, 0.0006], ["Ga", 0.4999, 0.502, 0.9997], ["Ga", 0.6652, 0.8322, 0.001], ["Ga", 0.5001, 0.0027, 0.0015], ["Ga", 0.6629, 0.3325, 0.0009], ["Ga", 0.832, 0.6634, 0.0005], ["Ga", 0.8241, 0.1621, 0.9992], ["N", 0.1611, 0.6617, 0.0127], ["N", 0.331, 0.9968, 0.0135], ["N", 0.1654, 0.166, 0.0141], ["N", 0.329, 0.4974, 0.0136], ["N", 0.4978, 0.8334, 0.0133], ["N", 0.4971, 0.332, 0.0137], ["N", 0.6665, 0.6667, 0.014], ["N", 0.8314, 0.0007, 0.0135], ["N", 0.6636, 0.1671, 0.0147], ["N", 0.8313, 0.4972, 0.0135], ["N", 0.9997, 0.8327, 0.013], ["N", 0.9915, 0.3289, 0.0132], ["Ga", 0.1656, 0.6659, 0.0548], ["Ga", 0.3326, 0.9994, 0.0555], ["Ga", 0.1663, 0.1664, 0.0556], ["Ga", 0.3329, 0.4997, 0.0553], ["Ga", 0.4996, 0.8332, 0.0555], ["Ga", 0.4996, 0.3333, 0.0554], ["Ga", 0.6667, 0.6665, 0.0556], ["Ga", 0.8337, 0.0006, 0.0552], ["Ga", 0.6669, 0.167, 0.056], ["Ga", 0.8337, 0.4999, 0.0554], ["Ga", 0.0003, 0.8336, 0.0549], ["Ga", 0.9986, 0.333, 0.0552], ["N", 0.0, 0.5, 0.0692], ["N", 0.1667, 0.8333, 0.0692], ["N", 0.0, 0.0, 0.0692], ["N", 0.1667, 0.3333, 0.0692], ["N", 0.3333, 0.6667, 0.0692], ["N", 0.3333, 0.1667, 0.0692], ["N", 0.5, 0.5, 0.0692], ["N", 0.6667, 0.8333, 0.0692], ["N", 0.5, 0.0, 0.0692], ["N", 0.6667, 0.3333, 0.0692], ["N", 0.8333, 0.6667, 0.0692], ["N", 0.8333, 0.1667, 0.0692], ["Ga", 0.0, 0.5, 0.1111], ["Ga", 0.1667, 0.8333, 0.1111], ["Ga", 0.0, 0.0, 0.1111], ["Ga", 0.1667, 0.3333, 0.1111], ["Ga", 0.3333, 0.6667, 0.1111], ["Ga", 0.3333, 0.1667, 0.1111], ["Ga", 0.5, 0.5, 0.1111], ["Ga", 0.6667, 0.8333, 0.1111], ["Ga", 0.5, 0.0, 0.1111], ["Ga", 0.6667, 0.3333, 0.1111], ["Ga", 0.8333, 0.6667, 0.1111], ["Ga", 0.8333, 0.1667, 0.1111], ["N", 0.1667, 0.6667, 0.1248], ["N", 0.3333, 1.0, 0.1248], ["N", 0.1667, 0.1667, 0.1248], ["N", 0.3333, 0.5, 0.1248], ["N", 0.5, 0.8333, 0.1248], ["N", 0.5, 0.3333, 0.1248], ["N", 0.6667, 0.6667, 0.1248], ["N", 0.8333, 1.0, 0.1248], ["N", 0.6667, 0.1667, 0.1248], ["N", 0.8333, 0.5, 0.1248], ["N", 0.0, 0.8333, 0.1248], ["N", 1.0, 0.3333, 0.1248], ["Ga", 0.1667, 0.6667, 0.1666], ["Ga", 0.3333, 1.0, 0.1666], ["Ga", 0.1667, 0.1667, 0.1666], ["Ga", 0.3333, 0.5, 0.1666], ["Ga", 0.5, 0.8333, 0.1666], ["Ga", 0.5, 0.3333, 0.1666], ["Ga", 0.6667, 0.6667, 0.1666], ["Ga", 0.8333, 1.0, 0.1666], ["Ga", 0.6667, 0.1667, 0.1666], ["Ga", 0.8333, 0.5, 0.1666], ["Ga", 0.0, 0.8333, 0.1666], ["Ga", 1.0, 0.3333, 0.1666], ["N", 0.0, 0.5, 0.1803], ["N", 0.1667, 0.8333, 0.1803], ["N", 0.0, 0.0, 0.1803], ["N", 0.1667, 0.3333, 0.1803], ["N", 0.3333, 0.6667, 0.1803], ["N", 0.3333, 0.1667, 0.1803], ["N", 0.5, 0.5, 0.1803], ["N", 0.6667, 0.8333, 0.1803], ["N", 0.5, 0.0, 0.1803], ["N", 0.6667, 0.3333, 0.1803], ["N", 0.8333, 0.6667, 0.1803], ["N", 0.8333, 0.1667, 0.1803], ["Ga", 0.0, 0.5, 0.2222], ["Ga", 0.1667, 0.8333, 0.2222], ["Ga", 0.0, 0.0, 0.2222], ["Ga", 0.1667, 0.3333, 0.2222], ["Ga", 0.3333, 0.6667, 0.2222], ["Ga", 0.3333, 0.1667, 0.2222], ["Ga", 0.5, 0.5, 0.2222], ["Ga", 0.6667, 0.8333, 0.2222], ["Ga", 0.5, 0.0, 0.2222], ["Ga", 0.6667, 0.3333, 0.2222], ["Ga", 0.8333, 0.6667, 0.2222], ["Ga", 0.8333, 0.1667, 0.2222], ["N", 0.1667, 0.6667, 0.2359], ["N", 0.3333, 1.0, 0.2359], ["N", 0.1667, 0.1667, 0.2359], ["N", 0.3333, 0.5, 0.2359], ["N", 0.5, 0.8333, 0.2359], ["N", 0.5, 0.3333, 0.2359], ["N", 0.6667, 0.6667, 0.2359], ["N", 0.8333, 1.0, 0.2359], ["N", 0.6667, 0.1667, 0.2359], ["N", 0.8333, 0.5, 0.2359], ["N", 0.0, 0.8333, 0.2359], ["N", 1.0, 0.3333, 0.2359], ["H", 0.3333, 1.0, 0.2577], ["H", 0.1667, 0.1667, 0.2577], ["H", 0.3333, 0.5, 0.2577], ["H", 0.5, 0.8333, 0.2577], ["H", 0.6667, 0.6667, 0.2577], ["H", 0.6667, 0.1667, 0.2577], ["H", 0.8333, 0.5, 0.2577], ["H", 0.0, 0.8333, 0.2577], ["H", 1.0, 0.3333, 0.2577], ["In", 0.8496, 0.0133, 0.667], ["O", 0.6487, 0.4726, 0.9036], ["In", 0.3288, 0.3358, 0.9468], ["O", 0.352, 0.6706, 0.7446], ["In", 0.194, 0.6822, 0.6623], ["O", 0.9906, 0.9631, 0.8559], ["O", 0.3463, 0.4633, 0.8145], ["In", 0.9107, 0.9545, 0.7422], ["O", 0.778, 0.0621, 0.8375], ["O", 0.5173, 0.5368, 0.761], ["O", 0.9583, 0.2148, 0.6943], ["O", 0.5156, 0.1551, 0.9184], ["Si", 0.6525, 0.1858, 0.9425], ["In", 0.3115, 0.9987, 0.933], ["Si", 0.6376, 0.6887, 0.7742], ["In", 0.9111, 0.1544, 0.7976], ["In", 0.7723, 0.1764, 0.7176], ["O", 0.1692, 0.3784, 0.8634], ["In", 0.3186, 0.5554, 0.781], ["O", 0.1843, 0.8299, 0.9593], ["O", 0.8885, 0.6092, 0.6912], ["O", 0.5699, 0.4438, 0.8476], ["Si", 0.959, 0.5389, 0.7105], ["O", 0.1243, 0.4103, 0.7601], ["O", 0.6652, 0.8323, 0.961], ["O", 0.7762, 0.2741, 0.9158], ["O", 0.6742, 0.3335, 0.6405], ["Si", 0.0571, 0.4099, 0.8457], ["O", 0.1415, 0.314, 0.9615], ["O", 0.2804, 0.3705, 0.7028], ["O", 0.8288, 0.6545, 0.9609], ["O", 0.1696, 0.9766, 0.9003], ["In", 0.7486, 0.5112, 0.8207], ["O", 0.8463, 0.6796, 0.8499], ["In", 0.9998, 0.7908, 0.8831], ["O", 0.514, 0.5022, 0.6385], ["O", 0.6864, 0.9818, 0.6982], ["O", 0.1281, 0.1232, 0.751], ["In", 0.144, 0.1342, 0.8801], ["O", 0.7524, 0.6721, 0.7938], ["In", 0.6908, 0.5115, 0.6616], ["O", 0.0475, 0.3455, 0.8144], ["O", 0.3012, 0.124, 0.795], ["In", 0.8392, 0.8318, 0.9439], ["O", 0.0339, 0.6288, 0.7398], ["O", 0.1583, 0.4697, 0.9137], ["O", 0.6192, 0.2012, 0.7527], ["O", 0.9955, 0.0057, 0.9603], ["O", 0.9655, 0.1396, 0.8986], ["O", 0.7904, 0.1645, 0.9594], ["In", 0.4829, 0.5088, 0.7171], ["In", 0.5898, 0.9022, 0.8196], ["O", 0.5035, 0.9874, 0.6392], ["In", 0.5219, 0.8181, 0.722], ["O", 0.3229, 0.1562, 0.9608], ["O", 0.8558, 0.3891, 0.7268], ["O", 0.6262, 0.7853, 0.8558], ["In", 0.5108, 0.8473, 0.9407], ["In", 0.4031, 0.3219, 0.8169], ["O", 0.9102, 0.3574, 0.8612], ["O", 0.4408, 0.9484, 0.7413], ["O", 0.5633, 0.1637, 0.8565], ["O", 0.9849, 0.4817, 0.9576], ["In", 0.5098, 0.8105, 0.6604], ["In", 0.1619, 0.6505, 0.9354], ["Si", 0.4849, 0.1059, 0.7321], ["O", 0.5398, 0.0582, 0.8011], ["O", 0.6898, 0.8582, 0.6397], ["In", 0.4528, 0.796, 0.8779], ["O", 0.2968, 0.326, 0.9022], ["In", 0.511, 0.1543, 0.6592], ["O", 0.0234, 0.5173, 0.6378], ["In", 0.3709, 0.0259, 0.8319], ["In", 0.1056, 0.2792, 0.7277], ["O", 0.8492, 0.1727, 0.6404], ["In", 0.8122, 0.4983, 0.9324], ["In", 0.3463, 0.3477, 0.6615], ["O", 0.3622, 0.1399, 0.7385], ["O", 0.9954, 0.6397, 0.9092], ["Si", 0.6362, 0.2124, 0.7874], ["O", 0.0742, 0.5182, 0.6926], ["O", 0.3486, 0.1755, 0.6419], ["O", 0.1322, 0.5831, 0.844], ["O", 0.9368, 0.925, 0.6986], ["O", 0.4048, 0.8588, 0.8409], ["O", 0.3449, 0.8214, 0.9124], ["O", 0.6394, 0.9638, 0.8991], ["In", 0.516, 0.2846, 0.8828], ["O", 0.7044, 0.7955, 0.7473], ["O", 0.5439, 0.6844, 0.6934], ["In", 0.8099, 0.9545, 0.8762], ["O", 0.5339, 0.3924, 0.69], ["O", 0.8105, 0.7891, 0.9008], ["O", 0.1553, 0.9037, 0.7619], ["O", 0.8317, 0.6773, 0.6385], ["O", 0.3385, 0.6618, 0.6374], ["O", 0.1756, 0.3356, 0.6398], ["In", 0.0134, 0.3511, 0.659], ["In", 0.2398, 0.7775, 0.7496], ["O", 0.214, 0.6817, 0.7918], ["O", 0.5268, 0.0309, 0.9602], ["Si", 0.2348, 0.0716, 0.7624], ["O", 0.3383, 0.6785, 0.9605], ["O", 0.4992, 0.5025, 0.961], ["O", 0.562, 0.1498, 0.7015], ["O", 0.8026, 0.2742, 0.7913], ["O", 0.917, 0.9709, 0.7905], ["O", 0.4132, 0.5913, 0.8885], ["O", 0.3259, 0.1764, 0.8538], ["In", 0.7389, 0.1767, 0.874], ["O", 0.6698, 0.3224, 0.9609], ["In", 0.9681, 0.4524, 0.7696], ["In", 0.9759, 0.2816, 0.9334], ["In", 0.9845, 0.8251, 0.6653], ["O", 0.1313, 0.8231, 0.8283], ["O", 0.5991, 0.3291, 0.7993], ["Si", 0.1139, 0.6718, 0.8181], ["Si", 0.2615, 0.451, 0.892], ["In", 0.9447, 0.8426, 0.8174], ["O", 0.5473, 0.744, 0.7923], ["In", 0.6381, 0.6176, 0.8755], ["O", 0.997, 0.9932, 0.6411], ["O", 0.1506, 0.8266, 0.6428], ["O", 0.3604, 0.8054, 0.69], ["O", 0.8829, 0.1329, 0.7504], ["O", 0.953, 0.5735, 0.8044]]}, "definitions": "The barrier for holes is the channel's valence edge less the insulator's, and that for electrons is the insulator's conduction edge less the channel's. By our own rule, the glass's valence edge passes over one filled level for every 20 anions, which in oxides usually puts it 0.2 to 0.7 eV under the highest, and with nitrogen can put it further. Its conduction edge passes over up to as many empty levels that are spread over fewer than ten atoms.", "run_times": ["r²SCAN and HSE06 on the channel's crystal (4 atoms): 11 s on 16 vCPUs (Intel Xeon).", "melt, quench and vibrations of the glass with PET-MAD, 6 runs (117 atoms): 1,659 to 2,165 s each on 4 vCPUs (AMD EPYC).", "r²SCAN relaxation of the glass in the DFT code, 6 runs (117 atoms): 215 to 881 s each on 16 vCPUs (AMD EPYC, Intel Xeon).", "levels of the glass in the DFT code, once with HSE06 and twice with dielectric-dependent PBE0, 6 runs (117 atoms): 331 to 595 s each on 16 vCPUs (AMD EPYC, Intel Xeon).", "melt and quench of the insulator on the channel with PET-MAD, 10 runs (294 atoms): 687 to 1,777 s each on 16 vCPUs (AMD EPYC, Intel Xeon).", "r²SCAN relaxation of the stack in the DFT code, 10 runs (384 atoms): 381 to 871 s each on 16 vCPUs (AMD EPYC, Intel Xeon)."]}